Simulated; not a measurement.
{"series": "Wet etching of SiH₃–GeH₃, with 3 further water molecules", "what_changes": "the etchant", "about": "These values are gathered from the members' own records, and the series may have further members that aren't given here. A pair of members is compared in the methods that have both. The methods disagree on it if two put it in opposite orders, each by more than any stated margin, and it's otherwise too close to tell if one is within that margin. Signs are counted likewise. A percentage is null where the mean size is within the margin. Agreement between methods doesn't show that they're right.", "quantities": [{"quantity": "the free-energy barrier at 25 °C, in kJ/mol, as the largest rise from the separate reactants, their complex or an intermediate", "methods_and_checks": ["Each cluster is a free molecule, whose name gives the bond that breaks after a dash, or as atoms 1 and 2 of its SMILES, and one step's rate isn't a film's etch rate. The functionals' values are def2-TZVPD single points by PySCF 2.15.1, in SMD water unless another continuum is named, on B3LYP-D4's structures, which a learned potential proposed, and with B3LYP-D4's vibrations. Any CCSD(T) is Psi4 1.11's DLPNO, with MP2's correction to the basis limit and ωB97M-V's solvation. The separate reactants are the cluster alone, and the etchant with its waters, each at 1 mol/L but for water, which is pure. Every method's barrier is along the path whose top is the lowest found by ωB97M-V, though it may start from a minimum beside that path, and every method's highest free energy is on that same path, which needn't be the lowest by the other methods. These calculations missed their check against measurements. ωB97M-V's barriers are 13 kJ/mol (17%) off on average for molecules in water, and order 49 of 53 clearly different pairs rightly, but its differences are about as far off as the measured ones are large. Against films' etch rates it's 27 kJ/mol (30%) off for Si, Ge and their compounds, and 44 (54%) too low for metals' oxides. It orders only 24 of 35 clear pairs of films rightly, and wrongly makes nitride faster than silica in dilute HF, and Ge slower than Si in H₂O₂.", {"for": ["OH⁻", "H₃O⁺ (hydrolysis)", "water, helped by H₃PO₄", "water, helped by NH₃", "OH⁻ with N(CH₃)₄⁺"], "about": "Water's own path also runs in such a bath, so a barrier above water's doesn't mean that this etchant slows the step."}, {"for": ["H₃O⁺ (hydrolysis)"], "about": "H₃O⁺ has to stay beside the bond, and one of its own few waters attacks, so its barrier is probably higher than in a bath. "}, {"for": ["HF with H₃O⁺", "F⁻ with NH₄⁺", "HF₂⁻ with NH₄⁺", "OH⁻ with N(CH₃)₄⁺", "H₂O₂ with HF, as an oxidant", "H₂O₂ with F⁻, as an oxidant", "H₂O₂ with NH₃, as an oxidant", "H₂O₂ with HCl, as an oxidant", "peracetic acid with HF, as an oxidant", "H₂SO₅, as an oxidant"], "about": "The etchant's parts start together, and the cost of bringing them together from a dilute bath is left out."}, {"for": ["HO₂⁻, as an oxidant", "peracetic acid, as an oxidant", "H₂O₂ with HF, as an oxidant", "H₂O₂ with F⁻, as an oxidant", "H₂O₂ with NH₃, as an oxidant", "H₂O₂ with HCl, as an oxidant", "peracetic acid with HF, as an oxidant", "H₂SO₅, as an oxidant"], "about": "In our oxidations by peroxides, ωB97M-V is on average 14 kJ/mol (about 12% of the barrier) above CCSD(T) at 100 highest saddles whose O–O is over 1.7 Å, by up to 49, but on average level with it at 292 shorter ones. So a barrier with a long O–O is probably too high, and its choice between two mechanisms with unlike O–O lengths is unreliable."}, {"for": ["HO₂⁻, as an oxidant", "peracetic acid, as an oxidant", "H₂O₂ with HF, as an oxidant", "H₂O₂ with F⁻, as an oxidant", "H₂O₂ with NH₃, as an oxidant", "H₂O₂ with HCl, as an oxidant", "peracetic acid with HF, as an oxidant", "H₂SO₅, as an oxidant", "ClO⁻, as an oxidant"], "about": "The products' complex is the lowest oxidised form that was found, which may lie further steps beyond the last saddle."}, {"for": ["ClO⁻, as an oxidant"], "about": "The search sought only the transfer of the oxidant's O, and not of its Cl, which may be much faster."}], "members": [{"member": "water", "note": "Direct.", "ωB97M-V": 107.8, "PBE0-D3(BJ)": 100.8, "r²SCAN-D4": 96.5, "LC-ωPBE-D3(BJ)": 117.9, "CCSD(T)": 121.2, "ωB97M-V in C-PCM": 116.7}, {"member": "OH⁻", "note": "Associative.", "ωB97M-V": 52.7, "PBE0-D3(BJ)": 55.5, "r²SCAN-D4": 51.6, "LC-ωPBE-D3(BJ)": 58.7, "CCSD(T)": 58.2, "ωB97M-V in C-PCM": 45.9}, {"member": "H₃O⁺ (hydrolysis)", "note": "Direct.", "PBE0-D3(BJ)": 155.6, "r²SCAN-D4": 148.9, "LC-ωPBE-D3(BJ)": 171.7, "CCSD(T)": 171.4, "ωB97M-V in C-PCM": 173.0}, {"member": "HF", "note": "Associative.", "ωB97M-V": 85.1, "PBE0-D3(BJ)": 89.1, "r²SCAN-D4": 82.4, "LC-ωPBE-D3(BJ)": 101.2, "CCSD(T)": 95.4, "ωB97M-V in C-PCM": 94.0}, {"member": "F⁻", "note": "Associative.", "ωB97M-V": 71.6, "PBE0-D3(BJ)": 76.6, "r²SCAN-D4": 67.0, "LC-ωPBE-D3(BJ)": 89.3, "CCSD(T)": 78.6, "ωB97M-V in C-PCM": 59.9}, {"member": "HF₂⁻", "note": "Associative.", "ωB97M-V": 89.3, "PBE0-D3(BJ)": 91.0, "r²SCAN-D4": 79.7, "LC-ωPBE-D3(BJ)": 103.7, "CCSD(T)": 98.9, "ωB97M-V in C-PCM": 87.0}, {"member": "HF with H₃O⁺", "note": "Direct. Its zero leaves out the coming together of HF and H₃O⁺ from a dilute bath, whose free energy is +21 kJ/mol by ωB97M-V at 1 mol/L, from three waters round each.", "ωB97M-V": 118.6, "PBE0-D3(BJ)": 121.5, "r²SCAN-D4": 118.2, "LC-ωPBE-D3(BJ)": 133.8, "CCSD(T)": 127.3, "ωB97M-V in C-PCM": 142.0}, {"member": "F⁻ with NH₄⁺", "note": "Associative. Its zero leaves out the coming together of F⁻ and NH₄⁺ from a dilute bath, whose free energy is −6 kJ/mol by ωB97M-V at 1 mol/L, from three waters round each.", "ωB97M-V": 85.6, "PBE0-D3(BJ)": 89.6, "r²SCAN-D4": 85.0, "LC-ωPBE-D3(BJ)": 104.8, "CCSD(T)": 97.3, "ωB97M-V in C-PCM": 72.1}, {"member": "HF₂⁻ with NH₄⁺", "note": "Associative. Its zero leaves out the coming together of HF₂⁻ and NH₄⁺ from a dilute bath, whose free energy is +11 kJ/mol by ωB97M-V at 1 mol/L, from three waters round each. Its record lists a doubt.", "ωB97M-V": 81.1, "PBE0-D3(BJ)": 88.6, "r²SCAN-D4": 83.3, "LC-ωPBE-D3(BJ)": 102.7, "ωB97M-V in C-PCM": 83.7}, {"member": "water, helped by H₃PO₄", "note": "Direct.", "ωB97M-V": 120.1, "PBE0-D3(BJ)": 116.5, "r²SCAN-D4": 115.5, "LC-ωPBE-D3(BJ)": 133.2, "ωB97M-V in C-PCM": 127.9}, {"member": "water, helped by NH₃", "note": "Direct.", "ωB97M-V": 71.7, "PBE0-D3(BJ)": 66.0, "r²SCAN-D4": 64.2, "LC-ωPBE-D3(BJ)": 74.4, "ωB97M-V in C-PCM": 72.3}, {"member": "OH⁻ with N(CH₃)₄⁺", "note": "Associative. Its zero leaves out the coming together of C₄H₁₂N⁺ and OH⁻ from a dilute bath, whose free energy is +6 kJ/mol by ωB97M-V at 1 mol/L, from three waters round each.", "ωB97M-V": 45.9, "PBE0-D3(BJ)": 47.8, "r²SCAN-D4": 47.4, "LC-ωPBE-D3(BJ)": 49.6, "ωB97M-V in C-PCM": 39.2}, {"member": "NH₂O⁻", "note": "Associative.", "ωB97M-V": 52.4, "PBE0-D3(BJ)": 57.9, "r²SCAN-D4": 48.4, "LC-ωPBE-D3(BJ)": 66.0, "CCSD(T)": 57.7, "ωB97M-V in C-PCM": 48.7}, {"member": "HO₂⁻, as an oxidant", "note": "Oxidation in several steps.", "ωB97M-V": 61.8, "PBE0-D3(BJ)": 54.9, "r²SCAN-D4": 45.9, "LC-ωPBE-D3(BJ)": 87.7, "CCSD(T)": 52.6}, {"member": "peracetic acid, as an oxidant", "note": "Oxidation in one step.", "ωB97M-V": 114.9, "PBE0-D3(BJ)": 100.8, "r²SCAN-D4": 73.4, "LC-ωPBE-D3(BJ)": 133.1, "ωB97M-V in C-PCM": 129.5}, {"member": "H₂O₂ with HF, as an oxidant", "note": "Oxidation in several steps. Its zero leaves out the coming together of HF and H₂O₂ from a dilute bath, whose free energy is +10 kJ/mol by ωB97M-V at 1 mol/L, from three waters round each.", "ωB97M-V": 130.7, "PBE0-D3(BJ)": 116.1, "r²SCAN-D4": 90.7, "LC-ωPBE-D3(BJ)": 147.6, "ωB97M-V in C-PCM": 138.8}, {"member": "H₂O₂ with F⁻, as an oxidant", "note": "Oxidation in several steps. Its zero leaves out the coming together of F⁻ and H₂O₂ from a dilute bath, whose free energy is −6 kJ/mol by ωB97M-V at 1 mol/L, from three waters round each.", "ωB97M-V": 119.9, "PBE0-D3(BJ)": 105.8, "r²SCAN-D4": 76.8, "LC-ωPBE-D3(BJ)": 146.2, "ωB97M-V in C-PCM": 105.5}, {"member": "H₂O₂ with NH₃, as an oxidant", "note": "Oxidation in several steps. Its zero leaves out the coming together of NH₃ and H₂O₂ from a dilute bath, whose free energy is +3 kJ/mol by ωB97M-V at 1 mol/L, from three waters round each. Its record lists a doubt.", "ωB97M-V": 82.3, "PBE0-D3(BJ)": 73.8, "r²SCAN-D4": 52.3, "LC-ωPBE-D3(BJ)": 102.3, "ωB97M-V in C-PCM": 83.7}, {"member": "H₂O₂ with HCl, as an oxidant", "note": "Oxidation in one step. Its zero leaves out the coming together of Cl⁻, H₃O⁺ and H₂O₂ from a dilute bath, whose free energy is +42 kJ/mol by ωB97M-V at 1 mol/L, from three waters round each.", "ωB97M-V": 131.1, "PBE0-D3(BJ)": 122.0, "r²SCAN-D4": 97.5, "LC-ωPBE-D3(BJ)": 147.6, "ωB97M-V in C-PCM": 132.9}, {"member": "peracetic acid with HF, as an oxidant", "note": "Oxidation in one step. Its zero leaves out the coming together of C₂H₄O₃ and HF from a dilute bath, whose free energy is +7 kJ/mol by ωB97M-V at 1 mol/L, from three waters round each.", "ωB97M-V": 118.4, "PBE0-D3(BJ)": 103.6, "r²SCAN-D4": 77.1, "LC-ωPBE-D3(BJ)": 136.7, "ωB97M-V in C-PCM": 124.6}, {"member": "H₂SO₅, as an oxidant", "note": "Oxidation in one step. Its zero leaves out the coming together of HSO₅⁻ and H₃O⁺ from a dilute bath, whose free energy is +20 kJ/mol by ωB97M-V at 1 mol/L, from three waters round each. Its record lists a doubt.", "ωB97M-V": 133.7, "PBE0-D3(BJ)": 117.3, "r²SCAN-D4": 90.5, "LC-ωPBE-D3(BJ)": 147.8, "ωB97M-V in C-PCM": 153.5}, {"member": "ClO⁻, as an oxidant", "note": "Oxidation in one step. Its record lists a doubt.", "ωB97M-V": 62.1, "PBE0-D3(BJ)": 54.0, "r²SCAN-D4": 31.8, "LC-ωPBE-D3(BJ)": 84.4, "CCSD(T)": 59.7, "ωB97M-V in C-PCM": 58.8}]}, {"quantity": "the path's highest free energy above the separate reactants at 25 °C, in kJ/mol", "methods_and_checks": ["Each cluster is a free molecule, whose name gives the bond that breaks after a dash, or as atoms 1 and 2 of its SMILES, and one step's rate isn't a film's etch rate. The functionals' values are def2-TZVPD single points by PySCF 2.15.1, in SMD water unless another continuum is named, on B3LYP-D4's structures, which a learned potential proposed, and with B3LYP-D4's vibrations. Any CCSD(T) is Psi4 1.11's DLPNO, with MP2's correction to the basis limit and ωB97M-V's solvation. The separate reactants are the cluster alone, and the etchant with its waters, each at 1 mol/L but for water, which is pure. Every method's barrier is along the path whose top is the lowest found by ωB97M-V, though it may start from a minimum beside that path, and every method's highest free energy is on that same path, which needn't be the lowest by the other methods. These calculations missed their check against measurements. ωB97M-V's barriers are 13 kJ/mol (17%) off on average for molecules in water, and order 49 of 53 clearly different pairs rightly, but its differences are about as far off as the measured ones are large. Against films' etch rates it's 27 kJ/mol (30%) off for Si, Ge and their compounds, and 44 (54%) too low for metals' oxides. It orders only 24 of 35 clear pairs of films rightly, and wrongly makes nitride faster than silica in dilute HF, and Ge slower than Si in H₂O₂.", {"for": ["OH⁻", "H₃O⁺ (hydrolysis)", "water, helped by H₃PO₄", "water, helped by NH₃", "OH⁻ with N(CH₃)₄⁺"], "about": "Water's own path also runs in such a bath, so a barrier above water's doesn't mean that this etchant slows the step."}, {"for": ["H₃O⁺ (hydrolysis)"], "about": "H₃O⁺ has to stay beside the bond, and one of its own few waters attacks, so its barrier is probably higher than in a bath. "}, {"for": ["HF with H₃O⁺", "F⁻ with NH₄⁺", "HF₂⁻ with NH₄⁺", "OH⁻ with N(CH₃)₄⁺", "H₂O₂ with HF, as an oxidant", "H₂O₂ with F⁻, as an oxidant", "H₂O₂ with NH₃, as an oxidant", "H₂O₂ with HCl, as an oxidant", "peracetic acid with HF, as an oxidant", "H₂SO₅, as an oxidant"], "about": "The etchant's parts start together, and the cost of bringing them together from a dilute bath is left out."}, {"for": ["HO₂⁻, as an oxidant", "peracetic acid, as an oxidant", "H₂O₂ with HF, as an oxidant", "H₂O₂ with F⁻, as an oxidant", "H₂O₂ with NH₃, as an oxidant", "H₂O₂ with HCl, as an oxidant", "peracetic acid with HF, as an oxidant", "H₂SO₅, as an oxidant"], "about": "In our oxidations by peroxides, ωB97M-V is on average 14 kJ/mol (about 12% of the barrier) above CCSD(T) at 100 highest saddles whose O–O is over 1.7 Å, by up to 49, but on average level with it at 292 shorter ones. So a barrier with a long O–O is probably too high, and its choice between two mechanisms with unlike O–O lengths is unreliable."}, {"for": ["HO₂⁻, as an oxidant", "peracetic acid, as an oxidant", "H₂O₂ with HF, as an oxidant", "H₂O₂ with F⁻, as an oxidant", "H₂O₂ with NH₃, as an oxidant", "H₂O₂ with HCl, as an oxidant", "peracetic acid with HF, as an oxidant", "H₂SO₅, as an oxidant", "ClO⁻, as an oxidant"], "about": "The products' complex is the lowest oxidised form that was found, which may lie further steps beyond the last saddle."}, {"for": ["ClO⁻, as an oxidant"], "about": "The search sought only the transfer of the oxidant's O, and not of its Cl, which may be much faster."}], "members": [{"member": "water", "ωB97M-V": 107.8, "PBE0-D3(BJ)": 100.8, "r²SCAN-D4": 96.5, "LC-ωPBE-D3(BJ)": 117.9, "CCSD(T)": 121.2, "ωB97M-V in C-PCM": 116.7}, {"member": "OH⁻", "ωB97M-V": 52.7, "PBE0-D3(BJ)": 55.5, "r²SCAN-D4": 51.6, "LC-ωPBE-D3(BJ)": 58.7, "CCSD(T)": 58.2, "ωB97M-V in C-PCM": 45.9}, {"member": "H₃O⁺ (hydrolysis)", "PBE0-D3(BJ)": 155.6, "r²SCAN-D4": 148.9, "LC-ωPBE-D3(BJ)": 171.7, "CCSD(T)": 171.4, "ωB97M-V in C-PCM": 173.0}, {"member": "HF", "ωB97M-V": 85.1, "PBE0-D3(BJ)": 89.1, "r²SCAN-D4": 82.4, "LC-ωPBE-D3(BJ)": 101.2, "CCSD(T)": 95.4, "ωB97M-V in C-PCM": 94.0}, {"member": "F⁻", "ωB97M-V": 71.6, "PBE0-D3(BJ)": 76.6, "r²SCAN-D4": 67.0, "LC-ωPBE-D3(BJ)": 89.3, "CCSD(T)": 78.6, "ωB97M-V in C-PCM": 59.9}, {"member": "HF₂⁻", "ωB97M-V": 89.3, "PBE0-D3(BJ)": 91.0, "r²SCAN-D4": 79.7, "LC-ωPBE-D3(BJ)": 103.7, "CCSD(T)": 98.9, "ωB97M-V in C-PCM": 87.0}, {"member": "HF with H₃O⁺", "ωB97M-V": 118.6, "PBE0-D3(BJ)": 121.5, "r²SCAN-D4": 118.2, "LC-ωPBE-D3(BJ)": 133.8, "CCSD(T)": 127.3, "ωB97M-V in C-PCM": 142.0}, {"member": "F⁻ with NH₄⁺", "ωB97M-V": 85.6, "PBE0-D3(BJ)": 89.6, "r²SCAN-D4": 85.0, "LC-ωPBE-D3(BJ)": 104.8, "CCSD(T)": 97.3, "ωB97M-V in C-PCM": 72.1}, {"member": "HF₂⁻ with NH₄⁺", "ωB97M-V": 81.1, "PBE0-D3(BJ)": 88.6, "r²SCAN-D4": 83.3, "LC-ωPBE-D3(BJ)": 102.7, "ωB97M-V in C-PCM": 83.7}, {"member": "water, helped by H₃PO₄", "ωB97M-V": 120.1, "PBE0-D3(BJ)": 116.5, "r²SCAN-D4": 115.5, "LC-ωPBE-D3(BJ)": 133.2, "ωB97M-V in C-PCM": 127.9}, {"member": "water, helped by NH₃", "ωB97M-V": 71.7, "PBE0-D3(BJ)": 66.0, "r²SCAN-D4": 64.2, "LC-ωPBE-D3(BJ)": 74.4, "ωB97M-V in C-PCM": 72.3}, {"member": "OH⁻ with N(CH₃)₄⁺", "ωB97M-V": 45.9, "PBE0-D3(BJ)": 47.8, "r²SCAN-D4": 47.4, "LC-ωPBE-D3(BJ)": 49.6, "ωB97M-V in C-PCM": 39.2}, {"member": "NH₂O⁻", "ωB97M-V": 52.4, "PBE0-D3(BJ)": 57.9, "r²SCAN-D4": 48.4, "LC-ωPBE-D3(BJ)": 66.0, "CCSD(T)": 57.7, "ωB97M-V in C-PCM": 48.7}, {"member": "HO₂⁻, as an oxidant", "ωB97M-V": 61.8, "PBE0-D3(BJ)": 54.9, "r²SCAN-D4": 45.9, "LC-ωPBE-D3(BJ)": 87.7, "CCSD(T)": 52.6}, {"member": "peracetic acid, as an oxidant", "ωB97M-V": 114.9, "PBE0-D3(BJ)": 100.8, "r²SCAN-D4": 73.4, "LC-ωPBE-D3(BJ)": 133.1, "ωB97M-V in C-PCM": 129.5}, {"member": "H₂O₂ with HF, as an oxidant", "ωB97M-V": 130.7, "PBE0-D3(BJ)": 116.1, "r²SCAN-D4": 90.7, "LC-ωPBE-D3(BJ)": 147.6, "ωB97M-V in C-PCM": 138.8}, {"member": "H₂O₂ with F⁻, as an oxidant", "ωB97M-V": 119.9, "PBE0-D3(BJ)": 105.8, "r²SCAN-D4": 76.8, "LC-ωPBE-D3(BJ)": 146.2, "ωB97M-V in C-PCM": 105.5}, {"member": "H₂O₂ with NH₃, as an oxidant", "ωB97M-V": 82.3, "PBE0-D3(BJ)": 73.8, "r²SCAN-D4": 52.3, "LC-ωPBE-D3(BJ)": 102.3, "ωB97M-V in C-PCM": 83.7}, {"member": "H₂O₂ with HCl, as an oxidant", "ωB97M-V": 131.1, "PBE0-D3(BJ)": 122.0, "r²SCAN-D4": 97.5, "LC-ωPBE-D3(BJ)": 147.6, "ωB97M-V in C-PCM": 132.9}, {"member": "peracetic acid with HF, as an oxidant", "ωB97M-V": 118.4, "PBE0-D3(BJ)": 103.6, "r²SCAN-D4": 77.1, "LC-ωPBE-D3(BJ)": 136.7, "ωB97M-V in C-PCM": 124.6}, {"member": "H₂SO₅, as an oxidant", "ωB97M-V": 133.7, "PBE0-D3(BJ)": 117.3, "r²SCAN-D4": 90.5, "LC-ωPBE-D3(BJ)": 147.8, "ωB97M-V in C-PCM": 153.5}, {"member": "ClO⁻, as an oxidant", "ωB97M-V": 62.1, "PBE0-D3(BJ)": 54.0, "r²SCAN-D4": 31.8, "LC-ωPBE-D3(BJ)": 84.4, "CCSD(T)": 59.7, "ωB97M-V in C-PCM": 58.8}]}, {"quantity": "the free energy of the whole reaction with the neutral reagent, between separate molecules with no explicit water at 25 °C, in kJ/mol", "methods_and_checks": ["Each cluster is a free molecule, whose name gives the bond that breaks after a dash, or as atoms 1 and 2 of its SMILES, and one step's rate isn't a film's etch rate. The functionals' values are def2-TZVPD single points by PySCF 2.15.1, in SMD water unless another continuum is named, on B3LYP-D4's structures, which a learned potential proposed, and with B3LYP-D4's vibrations. Any CCSD(T) is Psi4 1.11's DLPNO, with MP2's correction to the basis limit and ωB97M-V's solvation. The separate reactants are the cluster alone, and the etchant with its waters, each at 1 mol/L but for water, which is pure.", "Against eight measured equilibria, ωB97M-V's net reactions are 28 kJ/mol (109%) too favourable for the four in which HF replaces a borate's OH, and 6 (47%) off on average for the rest.", {"for": ["HF"], "about": "Against the NBS tables (Wagman et al., J. Phys. Chem. Ref. Data 11, Suppl. 2, 1982), ωB97M-V in SMD hydrates a lone HF 14 kJ/mol (43%) too weakly, and a water 4 kJ/mol (16%) too strongly, which by itself makes the side with HF too high."}], "members": [{"member": "water", "ωB97M-V": -68.0, "PBE0-D3(BJ)": -51.5, "r²SCAN-D4": -63.0, "LC-ωPBE-D3(BJ)": -59.4, "CCSD(T)": -63.8, "ωB97M-V in C-PCM": -72.0}, {"member": "HF", "ωB97M-V": -100.3, "PBE0-D3(BJ)": -81.8, "r²SCAN-D4": -96.2, "LC-ωPBE-D3(BJ)": -90.6, "CCSD(T)": -96.5, "ωB97M-V in C-PCM": -101.6}, {"member": "H₂O₂, as an oxidant", "ωB97M-V": -427.3, "PBE0-D3(BJ)": -405.8, "r²SCAN-D4": -416.5, "LC-ωPBE-D3(BJ)": -420.4, "CCSD(T)": -434.1, "ωB97M-V in C-PCM": -424.4}, {"member": "peracetic acid, as an oxidant", "ωB97M-V": -430.6, "PBE0-D3(BJ)": -406.8, "r²SCAN-D4": -410.4, "LC-ωPBE-D3(BJ)": -424.8, "CCSD(T)": -434.7, "ωB97M-V in C-PCM": -425.8}, {"member": "H₂SO₅, as an oxidant", "ωB97M-V": -449.5, "PBE0-D3(BJ)": -427.8, "r²SCAN-D4": -431.1, "LC-ωPBE-D3(BJ)": -446.1, "CCSD(T)": -453.9, "ωB97M-V in C-PCM": -445.6}], "agreement": {"margin": 4.0, "all methods": {"on_each_member's_sign": {"agree": 5, "disagree": 0}, "on_each_pair's_order": {"agree": 9, "disagree": 1}}, "PBE0-D3(BJ) against ωB97M-V": {"on_each_member's_sign": {"agree": 5, "disagree": 0}, "on_each_pair's_order": {"agree": 9, "disagree": 0, "too_close_to_tell": 1}, "mean_difference": 20.4, "mean_absolute_difference_as_percent_of_the_mean_size": 6.9, "mean_absolute_difference_in_changes_between_members_as_percent_of_their_mean_size": 1.6}, "r²SCAN-D4 against ωB97M-V": {"on_each_member's_sign": {"agree": 5, "disagree": 0}, "on_each_pair's_order": {"agree": 9, "disagree": 0, "too_close_to_tell": 1}, "mean_difference": 11.7, "mean_absolute_difference_as_percent_of_the_mean_size": 4.0, "mean_absolute_difference_in_changes_between_members_as_percent_of_their_mean_size": 4.2}, "LC-ωPBE-D3(BJ) against ωB97M-V": {"on_each_member's_sign": {"agree": 5, "disagree": 0}, "on_each_pair's_order": {"agree": 9, "disagree": 0, "too_close_to_tell": 1}, "mean_difference": 6.88, "mean_absolute_difference_as_percent_of_the_mean_size": 2.3, "mean_absolute_difference_in_changes_between_members_as_percent_of_their_mean_size": 1.4}, "CCSD(T) against ωB97M-V": {"on_each_member's_sign": {"agree": 5, "disagree": 0}, "on_each_pair's_order": {"agree": 9, "disagree": 0, "too_close_to_tell": 1}, "mean_difference": -1.46, "mean_absolute_difference_as_percent_of_the_mean_size": 1.6, "mean_absolute_difference_in_changes_between_members_as_percent_of_their_mean_size": 2.8}, "ωB97M-V in C-PCM against ωB97M-V": {"on_each_member's_sign": {"agree": 5, "disagree": 0}, "on_each_pair's_order": {"agree": 9, "disagree": 0, "too_close_to_tell": 1}, "mean_difference": 1.26, "mean_absolute_difference_as_percent_of_the_mean_size": 1.1, "mean_absolute_difference_in_changes_between_members_as_percent_of_their_mean_size": 2.1}}}]}